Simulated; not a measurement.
{"formula": "Rh2ZnSi", "space_group": "Fm-3m", "property": "plasma frequency and Fermi velocity", "method": {"name": "r²SCAN", "program": "The DFT code and BoltzTraP2 26.3.1", "known_error": "In our tests on 28 metals, its plasma frequencies missed the measured ones by 13% in the median and were mostly too high, most of all in the magnets Fe and FeSn, at 1.7 and 2.6 times the measured."}, "notes": ["BoltzTraP2 interpolated the bands from 145 irreducible k-points. The sums over the Fermi surface are at 300 K, without spin–orbit coupling. The plasma frequency is Drude's, unscreened. All electrons are taken to have one mean free path λ, which isn't calculated. Correlations that make electrons heavier are left out."], "values": {"plasma_frequency_eV": 5.28, "rms_fermi_velocity_1e5_m_per_s": 6.63, "resistivity_times_mean_free_path_1e-16_ohm_m2": 14.3}, "structure": {"cell": {"a": 5.893}, "sites": [["Rh", "8c", 0.25, 0.25, 0.25], ["Zn", "4a", 0, 0, 0], ["Si", "4b", 0.5, 0.5, 0.5]], "relaxed_in": "r²SCAN", "starting_structure": "a calculated one from the Materials Project"}, "ground_state": {"method": "r²SCAN", "program": "dft", "energy_above_hull_meV_per_atom": 38, "magnetic_order": "none"}, "notes_on_the_results": {"notes": ["On their own k-mesh, these sums have 0.31 states per eV and atom at the Fermi level.", "The remaining notes are on the crystal's structure and ground state.", "Another structure of this formula, one from OQMD in space group P4/mmm, lies 23 meV per atom below the crystal."]}, "run_times": {"this_property": ["r²SCAN single point with band energies, 3 runs (4 atoms, 1,024 k-points): from 6 s (bands at 145 k-points) to 12 s (bands at 320 k-points) on 4 vCPUs (AMD EPYC), summing to 25 s.", "BoltzTraP2, band interpolation and Boltzmann transport, 2 runs (4 atoms, 5 bands): 11 s (56 irreducible k-points) and 11 s (145 irreducible k-points) on 4 vCPUs (AMD EPYC).", "Together these used 3.1 vCPU-minutes."]}}